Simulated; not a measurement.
{"fragment": "CFO", "formula": "COF", "face": "Rh(100)", "about": "Part of a network of reactions for the thermal atomic layer deposition of Rh on itself. The slab was cut from the crystal at rev-vdW-DF2's lattice (a = 3.811 Å), and is 7.6 Å thick, with its lowest 60% of atoms held. In rev-vdW-DF2 its surface energy is 14% above that of the lowest face that was tried, (111). In rev-vdW-DF2's tests of this slab with Cl, CO and an adatom, a finer k-mesh than the energies' moved an energy of adsorption by up to 0.01 eV (0.6%), a wider cell (where the site was the same) by 0.007 eV (0.4%), and more held layers by 0.02 eV (1.1%), where the percentages are of those energies' mean size.", "method": "Plane-wave PAW DFT. rev-vdW-DF2 made the structures and vibrations, from starts that learned potentials proposed, and r²SCAN+rVV10, optB88-vdW and RPBE are single points on those structures. optB88-vdW is close kin to rev-vdW-DF2, so their agreement shows little, and RPBE has no dispersion, so it binds large fragments too weakly. A star marks what is adsorbed. Each fragment is alone in its cell on a clean face, where a film that grows is crowded and rough. Energies are electronic, with no zero-point energy unless they say so. The slab is Rh80, with its lowest 48 atoms held, in a cell of 1.16 nm² by 22.5 Å, with a dipole correction. Its k-mesh is 2×2 shifted for structures and 3×3 for energies, which are extrapolated from a Gaussian smearing of 0.2 eV. Each energy had a search for lower electronic states. rev-vdW-DF2's also tested for a magnet, and the other methods have spin only where it found one. Free molecules and solids were relaxed in rev-vdW-DF2 too, in cells and meshes of their own, and each method has one cutoff for them and the slab. Atoms count as bonded within 1.22 times the sum of their covalent radii plus 0.1 Å, and hollows of different stacking aren't told apart. Wavenumbers are with the slab held still, so by the reduced mass the stretch of a bond to one of its atoms is too low, by up to about half where that atom is much the lighter.", "search": "The learned potential PET-MAD relaxed 112 starts, which were made by docking it at random sites. It then tried 64 changes to the lowest. Another learned potential relaxed 144 more starts. DFT relaxed 3 of the proposed structures.", "known_errors": ["Against 9 binding energies of H, O and small molecules on Ru, Rh and Ir, derived from measurements, the mean absolute error was 0.33 eV (29% of the mean size) in rev-vdW-DF2, 0.49 (43%) in r²SCAN+rVV10, 0.33 (29%) in optB88-vdW and 0.29 (25%) in RPBE. In rev-vdW-DF2, all of them were too strong. RPBE's error is mostly that of NH₃ and two alkanes, which it binds too weakly or not at all. In rev-vdW-DF2, 7 differences between them of over 0.2 eV (0.61 on average) were 25% off, and 100% had the right sign. So rev-vdW-DF2 missed our pass mark (0.2 eV and 25%, with differences under 50% off and 85% right in sign). Trends between faces are barely tested. No measured case had a halogen, a precursor or a large ligand, or was on Mo or a compound.", "A random 75 early fragments were searched again, about three times as hard and from another seed. In rev-vdW-DF2 that found a state over 0.1 eV lower (3% of a mean formation energy) in 6 of them, by at most 0.8 eV. The larger ones among them had had about 50 to 65 starts on PET-MAD, where later ones have 112."], "first_starts_that_became_something_else_on_PET-MAD": {"CO* + F*": 20}, "formation_energy_eV": {"reaction": "H2O(g) + CH4(g) + HF(g) → CFO* + 3.5 H2(g)", "rev-vdW-DF2": 1.23, "r²SCAN+rVV10": 1.22, "optB88-vdW": 1.18, "RPBE": 2.13, "range": "0.95 eV, 66% of their mean size (0.05 eV without RPBE)", "signs": "agree"}, "in_rev-vdW-DF2": {"bonded": "O to 2 Rh; C to 2 Rh", "bonds_to_the_slab_Å": {"O1–Rh(s)": [2.16, 2.16], "C2–Rh(s)": [2.06, 2.06]}, "own_bonds_Å": {"O1–C2": 1.33, "C2–F3": 1.36}, "bader_charge_e": -0.6, "bader_charges_e": {"O1": -1.0, "C2": 1.01, "F3": -0.61}, "work_function_eV": {"clean": 5.37, "with_it": 5.6}, "d_band_centre_of_the_bonded_atoms_when_clean_eV": -1.7, "largest_move_of_a_slab_atom_Å": 0.08, "wavenumbers_cm-1": "129 153 256 261 323 436 646 991 1064", "poses_and_their_eV_above_it_on_the_structures_mesh": [["O to 2 Rh; C to 2 Rh", 0.0], ["O to 1 Rh; C to 1 Rh", 0.22]], "structure_Å": "O1 0.00 0.00 1.58; C2 0.00 -1.32 1.45; F3 0.00 -1.92 2.67; Rh(s) -1.39 0.64 0.05; Rh(s) 1.39 0.64 0.05; Rh(s) -1.33 -2.07 0.07; Rh(s) 1.33 -2.07 0.07"}, "run_times": ["a search for a fragment's poses with the learned potential PET-MAD (83 atoms): 449 s on 16 vCPUs (AMD EPYC).", "relaxations with a learned potential, and not DFT (83 atoms): 10 s on one shared H100.", "rev-vdW-DF2 relaxation of a slab, 4 runs (80 to 83 atoms): 66 to 147 s each on 16 vCPUs (AMD EPYC, Intel Xeon).", "rev-vdW-DF2 single point on a slab, with a search for lower electronic states, 3 runs (80 to 83 atoms): 26 to 531 s each on 16 vCPUs (AMD EPYC).", "r²SCAN+rVV10 single point on a slab, with a search for lower electronic states, 2 runs (80 to 83 atoms): 203 to 309 s each on 16 vCPUs (AMD EPYC, Intel Xeon).", "optB88-vdW single point on a slab, with a search for lower electronic states, 2 runs (80 to 83 atoms): 53 to 98 s each on 16 vCPUs (AMD EPYC, Intel Xeon).", "RPBE single point on a slab, with a search for lower electronic states, 2 runs (80 to 83 atoms): 41 to 60 s each on 16 vCPUs (Intel Xeon).", "rev-vdW-DF2 force constants of an adsorbate by finite differences in the DFT code (83 atoms): 386 s on 16 vCPUs (AMD EPYC)."]}